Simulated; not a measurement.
{"formula": "Si3N4", "space_group": "P6_3/m", "property": "point defect", "of": {"defect": "Gd on Si's site"}, "method": {"name": "r²SCAN supercell at one k-point, searched from several starting structures in PBEsol, corrected for its size, and set against HSE06's band edges, with the energies of the states that are stable or nearly so from a larger supercell of 168 atoms, with the 4f electrons of Gd held in the core, as many as Gd³⁺ has, but put in the valence for a final correction to the energy", "program": "VASP 6.6.1, with our DFT code for the band edges and the permittivity, and pydefect 0.10.1 for the correction", "known_error": "This sort of defect wasn't checked systematically, but donors' levels deeper than 0.1 eV were 0.4 eV from measured ones on average, and anion vacancies' 0.6 eV; any level at which the 4f shell of Gd gains or loses an electron is missing, and so is any charge that needs one; formation energies were 0.5 eV off for Schottky and Frenkel pairs, nearly all in halides, and a like calculation of neutral oxygen vacancies was 0.8 eV off; those tests had no larger supercell. The correction for Gd's 4f electrons hasn't been checked against measurement."}, "notes": ["The remaining notes are on the crystal's structure and ground state.", "The gap in r²SCAN is typically 20 to 30% too narrow, by our tests."], "caution": "Some of these results are doubtful; see the notes after them.", "values": {"host_band_gap_eV": 5.77, "stable_charges": null, "transition_levels": [{"charges": "0/-1", "above_valence_band_eV": 1.27, "below_conduction_band_eV": 4.5}], "formation_energy_with_fermi_level_at_valence_band_top_eV": {"0": 5.38, "-1": 6.65}, "formation_energy_with_fermi_level_in_mid_gap_eV": 3.76, "growth_for_these_energies": {"favours_the_defect": "most", "chemical_potentials_from_elements_at_0_K_eV": {"Gd": -3.05, "Si": -1.62}, "in_equilibrium_with": ["N₂ gas at 1000 K and 1 bar", "solid Gd₃Si₆N₁₁ (structure by analogy)"]}, "unpaired_electrons_outside_4f_shells": {"0": 1, "-1": 0}, "capture_of_a_carrier": {"charge_before": 0, "captures": "electron", "zero_phonon_line_eV": 4.5, "relaxation_energy_eV": 1.5, "mean_phonon_energy_meV": null, "huang_rhys_factor": null, "classical_barrier_to_nonradiative_capture_eV": null, "emission_peak_if_radiative_eV": 3.0, "emission_width_at_300_K_eV": 0.83}}, "structure": {"cell": {"a": 7.606, "c": 2.906}, "sites": [["Si", "6h", 0.1755, 0.4061, 0.25], ["N", "2c", "1/3", "2/3", 0.25], ["N", "6h", 0.3303, 0.2991, 0.25]], "relaxed_in": "r²SCAN", "starting_structure": "a measured one from the Crystallography Open Database"}, "ground_state": {"method": "r²SCAN", "program": "our DFT code", "energy_above_hull_meV_per_atom": 0, "magnetic_order": "none"}, "notes_on_the_results": {"notes": ["Charges from +3 to −1 were calculated, in a supercell of 84 atoms whose images lie 9.6 Å apart. There, at one mean-value k-point, away from Γ, VASP relaxed 33 defect structures with PBEsol, and then, with r²SCAN, the best at each charge that the defect held. A relaxation stops, often at its first step in the second functional, once it is predicted to gain under 4 meV more in the first or 8 meV in the second, and that gain is counted. One that runs out of steps may have up to 50 meV left. The size correction (after Kumagai and Oba) uses a static permittivity of 7.7.", "Aligned by the mean electrostatic potential, HSE06's valence-band top lies 0.68 eV below r²SCAN's, and its conduction-band bottom 0.11 eV above r²SCAN's, whose gap is 4.98 eV with the supercell's settings. Unless it is said below, a deep level stays put while those edges move, so its depth changes by that edge's shift.", "With r²SCAN, VASP also relaxed the states that are stable or nearly so in a larger supercell, of 168 atoms whose images lie 13.2 Å apart, and corrected them likewise. That changed their energies by +0.11 eV at +1, +0.05 eV at 0 and −0.09 eV at −1. The results include those changes, while the structures, the relaxation that follows a capture and the energy of any state that wasn't run there are the first cell's. Counting from the valence-band top, the first cell alone gave (+2/+1) at 0.12 eV; (+1/0) at 0.63 eV; (0/−1) at 1.41 eV. Not all of that is settled. A still larger cell might move (0/−1) by up to as much again, either way.", "Not every state passed its checks in the larger supercell: at a charge of +2, a carrier that was held in the first cell didn't stay localised there. So that cell gives no settled energy at a charge of +2. Any figure for that charge is only rough, and takes its change from the nearest states that passed, as +0.11 eV at +2. That leaves the list of stable charges and the level (+2/+1) unsettled.", "At a charge of −1, it has 4 N at 2.14 Å, where Si had 4 N at 1.73 Å. At a charge of 0, with one unpaired electron and 71% of the atoms' spin on one N, it has 4 N at 2.21 to 2.45 Å, where Si had 4 N at 1.73 Å (of which 1 N is now 3.96 Å away), and lies 2.2 Å off the site. At a charge of +1, with two unpaired electrons and 63% of the atoms' spin on one N, it has 4 N at 2.22 to 2.45 Å, where Si had 4 N at 1.73 Å (of which 1 N is now 4.10 Å away), and lies 2.2 Å off the site. At a charge of +2, with three unpaired electrons and 42% of the atoms' spin on one N, it has 5 N at 2.23 to 2.72 Å, where Si had 4 N at 1.73 Å (of which 1 N is now 4.20 Å away), and lies 2.3 Å off the site.", "At a charge of 0 the defect can capture an electron from the conduction-band bottom, which frees 4.50 eV. The atoms then rearrange, by 26.2 amu^½ Å in mass-weighted distance, and give 1.50 eV to phonons, so the emission peaks at 3.00 eV. Of that relaxation, 0.34 eV is the correction for the cell's size, mostly for the ions' polarisation beyond it. The motion and its forces are only those within the cell. An atom moves by 1.5 Å or more, so that distance is too long if a like site lies nearer. By the forces that set off that motion, the phonons' mean energy is 73 meV, and so the Huang–Rhys factor is 20. That makes the band 0.78 eV wide at half its height in the cold, and 0.83 eV at 300 K. The two states' parabolas cross 1.5 eV up, which is the classical barrier to capture without light. Any error in HSE06's gap passes into these energies. One pair of parabolas doesn't describe so long a move, so the phonons' energy, the Huang–Rhys factor and the barrier can't be trusted. This isn't the light of a transition within Gd's own d or f shells, which wasn't calculated. The electron is taken from its band's edge, though by this method it first traps itself in this crystal, by perhaps 0.28 eV, which would lower the zero-phonon line by as much. In our tests in GaN, this method's emission peaks were 0.15 to 0.9 eV too low.", "The 4f electrons of Gd are held in the core, so any band edge, level or trapping that they would bring is left out. But the competing phases have those electrons in the valence. So VASP repeated the finished first supercell that way at a charge of −1, with the atoms held and seven more unpaired electrons, and likewise the ferromagnetic metal. That moved the formation energy by +0.32 eV at −1, which the energies here include. The change at −1 is taken to hold at charges of +3, +2, +1 and 0 too, where Gd's own state is much the same. Each charge's spin and structure were chosen with the 4f electrons still in the core.", "This method gives each carrier all of its band edge's move from r²SCAN to HSE06, or none of it, though a carrier may really take a part. Carriers that several atoms near the defect share, or that spread widely only in the larger supercell, are given none, which may leave the calculated state too low at a charge of +3, +2 and +1. So the energy at a charge of +2 turns on that, and isn't settled. That leaves the same results unsettled.", "At a charge of +2 the last hole lies on the host, is repelled by the defect, and is bound by less than the valence-band top moves from r²SCAN to HSE06, so that charge isn't counted. At a charge of +1, but for the move of the valence-band top to HSE06's, holes are bound hardly more deeply than in the perfect crystal, if at all, and may lie on the host. So that charge isn't counted. Whether a charge more positive than 0 is stable isn't known, since that turns on an energy that this method can't give.", "These numbers aren't settled, and are only for information. The charges that came out stable are +2, +1, 0 and −1. With the Fermi level at the valence-band top, the formation energy came out at 6.30 eV at a charge of +3, 4.68 eV at +2 and 4.80 eV at +1. Counted from the valence-band top, the runs put the level (+2/+1) at 0.12 eV and the level (+1/0) at 0.58 eV.", "N₂ is taken as no richer than at 1000 K and 1 bar, and all else is at 0 K. The supercell's shape and volume were held, and the strain around this Gd reaches its images, so the formation energies may be too high or too low.", "Each charge's spin was chosen at a k-point that splits degenerate levels, and in PBEsol unless another came close there, so a higher one may be the true one. At a charge of 0, +1 and +2 it has moved so far that it is really an interstitial beside a vacancy. Only the nearest neighbours are listed, so longer bonds may be left out. HSE06 often makes so wide a gap too narrow, by a few tenths of an eV or, in the widest, by over 2 eV, so levels may lie further from one edge or both than is given, and one just inside the true gap may be missed. The edges' error also passes into the formation energies of charged states, and of those with a shallow or localised carrier."]}, "run_times": {"this_property": ["Our DFT code, r²SCAN single point (14 atoms, 72 k-points): 5 s on 4 vCPUs (AMD EPYC).", "Our DFT code, HSE06 single point with band energies (14 atoms, 63 k-points, bands at 6 k-points): 34 s on 16 vCPUs (AMD EPYC).", "Our DFT code, r²SCAN single point with band energies (14 atoms, 160 k-points, bands at 4 k-points): 6 s on 4 vCPUs (AMD EPYC).", "Our DFT code, r²SCAN DFPT Γ-point phonons, permittivity and Born charges with their ground state (14 atoms, 72 k-points, further k-points of its own for the field's response): 18 s on 16 vCPUs (AMD EPYC).", "pydefect, finite-size charge corrections, 39 runs: 2 to 3 s each on 4 vCPUs, summing to 84 s.", "Its runs, timed or not, include those on the perfect crystal, and any on an element, but not those behind its hull of competing phases."]}}